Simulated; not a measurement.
{"formula": "Sr2InBi2", "space_group": "Cmc2_1", "property": "Bader charges", "method": {"name": "r²SCAN+rVV10, with Bader's analysis of the density", "program": "our DFT code", "known_error": "In our tests on over 100 crystals, our DFT code's and VASP's mean charges of an element differed by 0.01 e in the median, and by about 0.3 e at most, in perchlorates, where our DFT code's match a calculation with all the electrons."}, "notes": ["Sites are numbered by element in the order of the structure's list, and are given only where an element's atoms differ by 0.05 e or more.", "A Bader charge is not an oxidation state: in a salt it's usually smaller, and in an alloy it also counts how the atoms share the space.", "Our own script averages the atoms' charges, and gives any maximum of the density on a bond between two like atoms of a non-metal or metalloid to those atoms.", "Electrons between the atoms, as in an electride, count as an atom's unless the density has a maximum there.", "The values leave out spin–orbit coupling."], "structure": {"cell": {"a": 5.402, "b": 17.634, "c": 7.441}, "sites": [["Sr", "4a", 0, 0.0106, 0], ["Sr", "4a", 0, 0.2062, 0.2836], ["In", "4a", 0, 0.4006, 0.1763], ["Bi", "4a", 0, 0.1683, 0.7516], ["Bi", "4a", 0, 0.4269, 0.7633]], "relaxed_in": "r²SCAN+rVV10", "starting_structure": "a calculated one from the Alexandria database"}, "values": {"mean_charges_e": {"Sr": 1.36, "In": -0.03, "Bi": -1.35}, "charges_of_unlike_sites_e": {"Sr1": 1.32, "Sr2": 1.4}, "mean_basin_volumes_Å3": {"Sr": 22.4, "In": 30.3, "Bi": 51.0}}, "ground_state": {"method": "r²SCAN+rVV10", "program": "our DFT code", "energy_above_hull_meV_per_atom": 84, "magnetic_order": "none"}, "notes_on_the_results": {"notes": ["The remaining notes are on the crystal's structure and ground state.", "Spin–orbit coupling takes the ground state's density of states at the Fermi level from 0.21 to 0.27 per eV per atom."]}, "run_times": {"this_property": ["Our DFT code, r²SCAN+rVV10 single point with Bader charges (10 atoms, 270 k-points): 38 s on 16 vCPUs (Intel Xeon)."]}}